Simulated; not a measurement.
{"formula": "C4H9NO", "space_group": "P2_1/c", "property": "spin–orbit splittings at the band edges", "method": {"name": "r²SCAN with spin–orbit coupling", "program": "dft", "known_error": "In our tests on 11 semiconductors with no atom heavier than tellurium, r²SCAN's split-off energies were typically 5% under the measured ones (in Carrier and Wei, arXiv:cond-mat/0403409), while its gaps are usually too narrow, and its spin splittings have had only one test against measurement (Sakano et al., arXiv:1205.3005)."}, "notes": ["The bands, and so the gap, were made self-consistent with spin–orbit coupling, with no atom moved.", "The crystal has an inversion, which with time reversal keeps every level twofold, so no band's spins are split.", "Coordinates of k are in the reciprocal axes of the conventional cell.", "The remaining notes are on the crystal's structure and ground state.", "In a crystal of molecules, the gap in r²SCAN+rVV10 was typically 35 to 45% narrower than by G₀W₀ in our tests."], "structure": {"cell": {"a": 9.258, "b": 5.886, "c": 9.644, "beta": 115.22}, "sites": [["C", "4e", 0.0937, 0.1886, 0.3952], ["C", "4e", 0.2199, 0.1415, 0.9011], ["C", "4e", 0.2227, 0.5677, 0.4953], ["C", "4e", 0.3415, 0.7454, 0.498], ["H", "4e", -0.0263, 0.2383, 0.8424], ["H", "4e", 0.0948, 0.0387, 0.3292], ["H", "4e", 0.1153, 0.1318, 0.5104], ["H", "4e", 0.1049, 0.6497, 0.4454], ["H", "4e", 0.1983, 0.0882, 0.7852], ["H", "4e", 0.2452, 0.5207, 0.6126], ["H", "4e", 0.3375, 0.2218, 0.9504], ["H", "4e", 0.3917, 0.6641, 0.2191], ["H", "4e", 0.4921, 0.5103, 0.1284], ["O", "4e", 0.3662, 0.7176, 0.8826], ["N", "4e", 0.4156, 0.6364, 0.1268]], "relaxed_in": "r²SCAN+rVV10", "starting_structure": "a measured one from the Crystallography Open Database"}, "values": {"r²SCAN_gap_without_the_coupling_eV": 5.37, "r²SCAN_gap_with_the_coupling_eV": 5.37, "valence_top_at": "zone-boundary point k = (0.5, 0.5, 0)", "conduction_bottom_at": "zone-boundary point k = (0.5, 0, 0)", "valence_spin_splitting_meV": 0, "valence_spin_splitting_coefficient_α_eV_Å": 0, "conduction_spin_splitting_meV": 0, "conduction_spin_splitting_coefficient_α_eV_Å": 0}, "ground_state": {"method": "r²SCAN+rVV10", "program": "dft", "energy_above_hull_meV_per_atom": 53, "magnetic_order": "none"}, "notes_on_the_results": {"notes": ["Without the coupling, neither edge is a threefold level that lies clear of the other bands, so no split-off energy is given.", "The remaining notes are on the crystal's structure and ground state.", "Its volume ends 9% smaller than in the measured structure from which it began. The calculation leaves out thermal and zero-point expansion."]}, "run_times": {"this_property": ["r²SCAN single point, 2 runs (60 atoms): 10 s (96 k-points) and 16 s (24 k-points) on 16 vCPUs.", "r²SCAN single point with band energies, 2 runs (60 atoms, 24 k-points): 9 s (bands at 31 k-points) and 12 s (bands at 63 k-points) on 16 vCPUs (AMD EPYC).", "r²SCAN+SOC single point with band energies (60 atoms, 24 k-points, with a search for the band edges over many further k-points): 17 s on 16 vCPUs (AMD EPYC).", "Together these used 17 vCPU-minutes."]}}